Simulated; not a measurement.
{"formula": "MgTiO3", "space_group": "R-3", "property": "a first look at the phonon spectrum and its stability", "method": {"name": "harmonic phonons in a learned potential, starting from the crystal as relaxed in r²SCAN", "program": "the learned potential PET-OMAD", "settings": {"potential": "PET-OMAD"}, "run_in": "PET-OMAD", "by_quantity": ["standard entropy: PET-OMAD, harmonic, on a structure that the potential relaxed and DFT didn't, at 298 K", "heat capacity: PET-OMAD, harmonic, at constant volume, on a structure that the potential relaxed and DFT didn't, at 298 K", "highest phonon at Γ without LO–TO splitting: PET-OMAD, harmonic, on a structure that the potential relaxed and DFT didn't"], "in_general": "The potential, and not DFT, relaxes the crystal. Force constants come from moving each atom in a supercell. A potential has no electric fields or spins, so the LO–TO splitting is missing. In PET-MAD, 14 of 217 non-magnetic crystals known at room temperature have imaginary modes, and nine in ten of the stable ones' entropies lie within 8% of measured ones (CRC Handbook; Robie and Hemingway, 1995). The potential gives the forces, and no DFT is run. Our own scripts relax the crystal, and find the force constants and frequencies at the calculated wavevectors. phonopy interpolates, and the scripts sum over its modes."}, "notes": ["Dispersion: every mode's frequency in cm⁻¹ along three lines from Γ, in the reciprocal axes of the conventional cell, up to the wave that doubles the primitive cell. A point with * is interpolated."], "structure": {"cell": {"a": 5.054, "c": 13.879}, "sites": [["Mg", "6c", 0, 0, 0.1454], ["Ti", "6c", 0, 0, 0.356], ["O", "18f", 0.0177, 0.3717, 0.92]], "relaxed_in": "r²SCAN", "starting_structure": "a measured one from the Crystallography Open Database"}, "values": {"has_no_imaginary_phonon_by_a_learned_potential": true, "lowest_optical_phonon_at_Γ_(negative_if_imaginary)_by_a_learned_potential_in_cm⁻¹": 213, "highest_phonon_at_Γ_without_the_LO_shift_by_a_learned_potential_in_cm⁻¹": 695, "lowest_phonon_among_the_waves_that_double_the_cell_(negative_if_imaginary)_by_a_learned_potential_in_cm⁻¹": 129, "most_imaginary_phonon_(negative_or_0_if_there_is_none)_by_a_learned_potential_in_cm⁻¹": 0, "top_of_the_phonon_spectrum_by_a_learned_potential_in_cm⁻¹": 765, "mean_phonon_frequency_by_a_learned_potential_in_cm⁻¹": 388, "ratio_of_the_lowest_phonon_gap's_upper_edge_to_its_lower_(1_if_there_is_no_gap)_by_a_learned_potential": 1, "zero-point_energy_by_a_learned_potential_in_meV_per_atom": 72.2, "vibrational_entropy_at_298_K_by_a_learned_potential_in_J/(K·mol_of_atoms)": 15.5, "harmonic_heat_capacity_at_298_K_by_a_learned_potential_in_J/(K·mol_of_atoms)": 18.5}, "notes_on_the_results": {"notes": ["Harmonic phonons in the learned potential PET-OMAD, which learned PBEsol, from moving each atom in a supercell at least 10 Å across. The potential itself relaxed the crystal, to 10.20 Å³ per atom, and every value here is for that structure, which DFT didn't relax. The potential has no electric fields, so a polar insulator's LO–TO splitting is missing, and the top of its spectrum may be too low.", "Stability: no mode is imaginary at the wavevectors that were calculated, and the interpolation finds none between them, though it can miss a weak instability to a uniform strain.", "At Γ the optical modes are at 213, 260 (×2), 270 (×2), 294, 298, 314 (×2), 318 (×2), 344 (×2), 373, 395, 425 (×2), 472 (×2), 475, 492, 534 (×2), 632 (×2), 690 and 695 cm⁻¹. The whole spectrum's top is 765 cm⁻¹.", "On the zone's boundary, where a wave doubles the cell, the lowest mode at each point is 129 cm⁻¹ at q = (0, 1/2, 1), 131 cm⁻¹ at q = (1/2, 0, 1/2) and 138 cm⁻¹ at q = (0, 0, 3/2). The softest has 71% of its kinetic energy on Ti and 20% on O. Ti moves furthest. Here q is in the reciprocal axes of the conventional cell.", "The spectrum has no gap wider than 6 cm⁻¹.", "The mean frequency is 388 cm⁻¹. By element it is 311 for Mg, 319 for Ti and 437 for O. At 298 K the root-mean-square displacement along one axis, averaged over all directions, is 0.072 Å for Mg, 0.062 Å for Ti and 0.073 Å for O.", "The zero-point energy is 72.2 meV per atom, and the vibrational free energy, with it, is 53 meV per atom at 298 K, −20 at 600 K and −172 at 1000 K. At 298 K the entropy is 15.5 and the heat capacity at constant volume 18.5 J/(K·mol of atoms), which is 74% of 3R. These leave out anharmonicity, thermal expansion and any part of the electrons or spins.", "Along (ζ, 0, 0), ζ = 0: 0 (×3), 213, 260 (×2), 270 (×2), 294, 298, 314 (×2), 318 (×2), 344 (×2), 373, 395, 425 (×2), 472 (×2), 475, 492, 534 (×2), 632 (×2), 690, 695; ζ = 3/4*: 112, 150, 182, 201, 216, 228, 251, 271, 280, 297, 298, 313, 321, 347, 354, 369, 382, 398, 425, 429, 449, 463, 495, 546, 571, 588, 626, 642, 689, 760; ζ = 3/2: 129, 173, 191, 193, 214, 242, 245, 257, 275, 288, 288, 307, 333, 334, 352, 373, 391, 397, 413, 418, 455, 464, 498, 515, 596, 615, 629, 669, 714, 736.", "Along (ζ, ζ, 0), ζ = 0: as above; ζ = 1/3*: 152, 173, 184, 192, 215, 223, 255, 268, 277, 290, 305, 330, 334, 342, 348, 359, 381, 404, 405, 418, 446, 462, 480, 509, 579, 607, 651, 684, 734, 739; ζ = 1/2: 129, 173, 191, 193, 214, 242, 245, 257, 275, 288, 288, 307, 333, 334, 352, 373, 391, 397, 413, 418, 455, 464, 498, 515, 596, 615, 629, 669, 714, 736.", "Along (0, 0, ζ), ζ = 0: as above; ζ = 3/4*: 87 (×2), 132, 212, 220 (×2), 273 (×2), 283, 301 (×2), 333, 339 (×2), 355, 366 (×2), 406, 414 (×2), 472 (×2), 485, 542, 551 (×2), 620 (×2), 682, 736; ζ = 3/2: 138 (×2), 182 (×2), 211, 215, 269, 270 (×2), 305, 315 (×2), 357 (×2), 362, 362 (×2), 400 (×2), 416, 473 (×2), 494, 584 (×2), 589, 591 (×2), 706, 753."]}, "run_times": {"this_calculation": ["The learned potential PET-OMAD, relaxation, and finite-displacement phonons in a supercell (80 atoms, 60 displacements): 17 s on 4 vCPUs (AMD EPYC).", "phonopy, phonon spectrum and thermal properties from given force constants (10 atoms): 3 s on 4 vCPUs (Intel Xeon).", "phonopy, phonon dispersion from given force constants (10 atoms): 2 s on 4 vCPUs (Intel Xeon).", "Together these used 88 vCPU-seconds."]}}